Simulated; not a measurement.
{"formula": "Sr4AgF10", "space_group": "R-3m", "property": "relaxed structure and formation energy", "method": {"name": "r²SCAN", "program": "dft", "known_error": "On oxides and halides in our tests, it missed measured formation enthalpies by 0.07 eV per atom and volumes by 1% on average. Its competing phases and elements may have used one too. Put on one zero, their energies agreed within 0.13 meV per atom in nine of ten, but about one magnetic run in fifty ended in another state."}, "notes": ["A learned potential took the relaxation's first steps, and DFT finished it. No distortion of lower symmetry was looked for, except any that an order of spins or orbitals brings, so the crystal may be unstable against one.", "The hull is built from a list of measured and predicted phases of these elements, in the same method. Most of those were relaxed by a learned potential and then loosely by DFT, which in a few left the potential's cell as it was.", "In our tests the cohesive energies of 22 transition metals missed by 0.4 eV per atom on average, and a compound carries its elements' errors in proportion.", "A label such as Sr1 counts that element's sites, in the structure's order.", "The formation energy is relative to fcc Ag, fcc Sr (ferromagnetic in r²SCAN, unlike the real metal; the moments lower that metal by about 8 meV per Sr atom) and F₂ molecules.", "Our list of phases has no other structure of this formula, so none was compared.", "r²SCAN can choose the wrong magnetic order, or give one to a crystal that really has none."], "caution": "Some of these results are doubtful; see the notes after them.", "values": {"formation_energy_eV_per_atom": -3.616, "energy_above_hull_meV_per_atom": 47, "cohesive_energy_eV_per_atom": 4.87, "band_gap_eV": 0.15, "gap_is_direct": true, "least_direct_gap_eV": 0.15, "density_g_per_cm3": 4.61, "volume_Å3_per_atom": 15.58, "magnetic_order": "ferromagnetic", "kind_of_order_is_decided_in_this_method": false, "net_moment_μB_per_formula_unit": 1.0, "dimensions_of_bonding": 3, "is_polar": false, "nearest_neighbours_Å": {"Ag–F": 2.13, "Sr–F": 2.36}, "neighbours": {"Ag": "8 F (2 at 2.13 and 6 at 2.45 Å, the nearest two 180° apart) [AgF₈ cube]", "Sr1 and Sr2": "8 F at 2.36 to 2.52 Å [SrF₈ cube]", "F1": "1 Ag at 2.13 Å and 3 Sr at 2.52 Å", "F2, F3 and F5": "4 Sr at 2.50 to 2.52 Å", "F4": "1 Sr at 2.36 Å and 3 Ag at 2.45 Å"}, "shortest_distances_of_other_pairs_Å": {"Ag–Sr": 3.81}, "lowest_mixture_of_other_formulas": [{"formula": "SrF2", "space_group": "Fm-3m", "share_of_atoms": 0.6, "formation_energy_eV_per_atom": -4.24, "structure_is_from": "the Materials Project"}, {"formula": "SrAgF4", "space_group": "I4/mcm", "share_of_atoms": 0.4, "formation_energy_eV_per_atom": -2.799, "structure_is_by_analogy": true}], "energy_above_that_mixture_meV_per_atom": 47}, "structure": {"cell": {"a": 4.109, "c": 47.955}, "sites": [["Ag", "3a", 0, 0, 0], ["Sr", "6c", 0, 0, 0.2014], ["Sr", "6c", 0, 0, 0.3954], ["F", "6c", 0, 0, 0.0443], ["F", "6c", 0, 0, 0.1492], ["F", "6c", 0, 0, 0.2538], ["F", "6c", 0, 0, 0.3462], ["F", "6c", 0, 0, 0.4481]], "relaxed_in": "r²SCAN", "before_relaxation": {"source": "a calculated one from the Alexandria database", "space_group": "R-3m", "cell": {"a": 4.118, "c": 49.578}, "sites": [["Ag", "3a", 0, 0, 0], ["Sr", "6c", 0, 0, 0.201], ["Sr", "6c", 0, 0, 0.397], ["F", "6c", 0, 0, 0.047], ["F", "6c", 0, 0, 0.1496], ["F", "6c", 0, 0, 0.2523], ["F", "6c", 0, 0, 0.3463], ["F", "6c", 0, 0, 0.4484]]}}, "notes_on_the_results": {"notes": ["The lowest orders that were compared lie within 1 meV per magnetic atom of each other, so in this method the crystal would order only below about 10 K, if at all, unless other pairs of spins couple more strongly.", "Through its 8 F, Ag shares edges with 6 Ag and 6 Sr. Through its 8 F, Sr1 shares edges with 12 Sr. Through its 8 F, Sr2 shares edges with 3 Ag and 9 Sr.", "The magnetic order is undecided, since the lowest states are too close to rank with confidence.", "The band gap is direct, at Γ. Both edges of the gap belong to the minority spin.", "Without a U, the gap in r²SCAN of a compound with moments on an open d shell can be several times too narrow."]}, "run_times": {"relaxation_and_ground_state": ["The learned potential PET-MAD, first guess at the structure, which DFT may not use (15 atoms): 9 s on 4 vCPUs (Intel Xeon).", "r²SCAN single point, 5 runs (15 atoms): from 13 s (100 k-points, light settings) to 16 s (98 k-points, spin-polarised, light settings) on 4 vCPUs (AMD EPYC), summing to 74 s.", "r²SCAN single point, 9 runs (spin-polarised): from 9 s (30 atoms, 49 k-points, light settings) to 1.9 min (60 atoms, 128 k-points) on 16 vCPUs (AMD EPYC), summing to 3.9 min.", "r²SCAN relaxation (15 atoms, 196 k-points, spin-polarised, 10 steps): 25 s on 16 vCPUs (AMD EPYC).", "r²SCAN single point with band energies, 2 runs (15 atoms, 512 k-points, spin-polarised): 15 s (bands at 6 k-points) and 26 s (bands at 88 k-points) on 16 vCPUs (AMD EPYC).", "Together these used 85 vCPU-minutes."]}}